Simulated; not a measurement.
{"formula": "LiAsO3", "space_group": "C2/c", "property": "lattice thermal conductivity", "of": {"temperature_K": 300}, "method": {"name": "the phonons' Boltzmann equation with three-phonon, four-phonon and isotope scattering, and wave-like tunnelling between branches, on forces from r²SCAN", "program": "The DFT code, and phono3py 4.13, with our own scripts for the force constants, the four-phonon rates and the isotopes' scattering", "known_error": "In our test of r²SCAN near 300 K on 7 crystals with such strongly damped phonons, it was typically a factor of 1.4 from the measured value, and mostly too low. Our first tests had four-phonon rates from the quartic constants alone. With this record's method, on r²SCAN's or r²SCAN+rVV10's forces from the DFT code, 68 crystals' conductivities near 300 K lay a median of 12% above their measured values, and missed them by a factor of 1.3 on average. Most of those have no molecular ion."}, "notes": ["The conductivity is a mean over directions, for the perfect lattice as it is at 0 K, whether or not that survives to this temperature.", "The force constants were fitted to the forces in 70 randomly displaced supercells, with Born charges found by perturbation theory with r²SCAN.", "The strongest bonds set the cubic forces' share, which says little of a loosely held atom.", "The carriers' medians are weighted by the heat that each mode carries, and that of the free path needn't be the product of the other two. These medians follow whichever modes still carry the heat, so more scattering can raise them.", "The carriers' speed along a direction is only its part that way, and the figures that name no direction are of the mean.", "Branches are counted from the lowest at each wavevector.", "The phonons' mesh has 350 wavevectors, and a listed mode's share of the heat is that of all its equivalent wavevectors together. The modes nearest Γ also stand for the longer waves that the mesh misses, so their shares, and those of the lowest frequencies, depend on the mesh. The four-phonon rates are sampled at random, so the lifetime and share of a mode that is scattered mostly that way can be far off.", "Tunnelling between branches is in the conductivity, and is left out of the shares of the heat and of the medians.", "An element's sites are numbered in the order in which the structure lists them.", "Wavevectors q are in the reciprocal axes of the conventional cell.", "The remaining notes are on the crystal's structure and ground state.", "A real form can lie above another if it is made at high pressure or temperature. DFT can also misrank two forms, as r²SCAN puts rutile above anatase, and hcp Co above bcc.", "The gap in r²SCAN is typically 20 to 30% too narrow, by our tests."], "caution": "Some of these results are doubtful; see the notes after them.", "structure": {"cell": {"a": 10.147, "b": 9.326, "c": 5.224, "beta": 110.26}, "sites": [["Li", "4e", 0, 0.105, 0.25], ["Li", "4e", 0, 0.7872, 0.25], ["As", "8f", 0.2081, 0.4043, 0.2366], ["O", "8f", 0.1282, 0.2519, 0.126], ["O", "8f", 0.1195, 0.084, 0.6412], ["O", "8f", 0.1385, 0.4653, 0.4814]], "relaxed_in": "r²SCAN", "starting_structure": "a measured one from the Crystallography Open Database"}, "values": {"conductivity_W_per_m_K": 2.0, "conductivity_by_axis_W_per_m_K": {"a": 1.5, "b": 1.4, "c": 2.9}, "principal_conductivities_W_per_m_K": [1.4, 1.5, 3.1], "isotopically_pure_conductivity_W_per_m_K": 2.0, "conductivity_in_100_nm_grains_W_per_m_K": 1.8, "conductivity_by_axis_within_one_100_nm_grain_W_per_m_K": {"a": 1.4, "b": 1.3, "c": 2.6}, "frequency_below_which_heat_is_carried_in_100_nm_grains_cm-1": {"50%": 70, "90%": 473}, "percent_of_heat_by_the_lowest_three_branches_in_100_nm_grains": 59, "lattice_thermal_diffusivity_mm2_per_s": 0.79, "isochoric_heat_capacity_MJ_per_m3_K": 2.56, "heat_carriers": {"median_free_path_nm": 7.9, "median_speed_km_per_s": 2.8, "median_lifetime_ps": 2.9, "percent_of_heat_capacity_that_carries_half_the_heat": 0.97}, "heat_carriers_along_the_best_direction": {"median_speed_km_per_s": 2.6, "median_lifetime_ps": 2.7, "percent_of_heat_capacity_that_carries_half_the_heat": 0.72}, "heat_carriers_along_the_worst_direction": {"median_speed_km_per_s": 2.0, "median_lifetime_ps": 4.2, "percent_of_heat_capacity_that_carries_half_the_heat": 0.34}, "frequency_below_which_heat_is_carried_cm-1": {"50%": 61, "90%": 399}, "percent_of_heat_by_frequency_cm-1": {"0 to 100": 70, "100 to 200": 10, "200 to 300": 4, "300 to 400": 7, "400 to 500": 2, "500 to 600": 1, "600 to 700": 0, "700 to 800": 5, "over 800": 3}, "percent_of_heat_by_branch": {"1": 17, "2": 25, "3": 22, "4": 3, "5": 2, "6": 1, "7 to 60": 29}, "modes_that_carry_the_most_heat": [{"branch": 3, "at": "q = (0, 0, 1/7)", "equivalent_wavevectors": 2, "frequency_cm-1": 59, "speed_km_per_s": 5.6, "lifetime_ps": 8.0, "percent_of_heat": 3.7}, {"branch": 3, "at": "q = (1/5, 0, 0)", "equivalent_wavevectors": 2, "frequency_cm-1": 38, "speed_km_per_s": 5.4, "lifetime_ps": 9.2, "percent_of_heat": 2.9}, {"branch": 2, "at": "q = (0, 0, 1/7)", "equivalent_wavevectors": 2, "frequency_cm-1": 34, "speed_km_per_s": 3.5, "lifetime_ps": 16, "percent_of_heat": 2.9}, {"branch": 3, "at": "q = (1/5, 0, −1/7)", "equivalent_wavevectors": 2, "frequency_cm-1": 51, "speed_km_per_s": 5.2, "lifetime_ps": 7.1, "percent_of_heat": 2.8}, {"branch": 3, "at": "q = (0, 1/5, 1/7)", "equivalent_wavevectors": 4, "frequency_cm-1": 70, "speed_km_per_s": 4.9, "lifetime_ps": 4.7, "percent_of_heat": 2.6}, {"branch": 2, "at": "q = (0, 1/5, 0)", "equivalent_wavevectors": 2, "frequency_cm-1": 25, "speed_km_per_s": 3.4, "lifetime_ps": 19, "percent_of_heat": 2.5}, {"branch": 2, "at": "q = (1/5, 1/5, 0)", "equivalent_wavevectors": 4, "frequency_cm-1": 30, "speed_km_per_s": 3.0, "lifetime_ps": 12, "percent_of_heat": 2.0}, {"branch": 3, "at": "q = (1/5, 1/5, 0)", "equivalent_wavevectors": 4, "frequency_cm-1": 50, "speed_km_per_s": 4.8, "lifetime_ps": 4.2, "percent_of_heat": 2.0}], "heat_capacity_weighted_anharmonic_linewidth_percent_of_frequency": 5.7, "cubic_forces_at_classical_thermal_displacements_percent_of_harmonic": 16, "four_phonon_percent_of_heat_carrying_phonons_scattering": 21, "tunnelling_percent_of_conductivity": 27}, "ground_state": {"method": "r²SCAN", "program": "dft", "energy_above_hull_meV_per_atom": 27, "magnetic_order": "none"}, "notes_on_the_results": {"notes": ["The isotopes' scattering is by Tamura's formula, with each atom's density of modes from our own sum over 16,666 wavevectors, in place of phono3py's widths.", "The four-phonon rates are our own sum of the golden rule. Beside the quartic constants, their amplitude has the cubic ones in second order, which cancel much of the quartic term where stiff bonds swing.", "Resonances, which the three-phonon rates already count, are subtracted from the four-phonon ones, and a rate that then falls below zero is set to zero.", "The direction of the lowest principal value lies along b.", "The conductivity would be 22% higher without four-phonon scattering, and unchanged in the relaxation-time approximation.", "Our own correction for the longest sound waves, which phono3py's mesh samples poorly, gives 11% of the conductivity.", "The grains' walls are taken to scatter every phonon. The conductivity in grains includes 0.55 W/(m K) of tunnelling, which was calculated again with the walls' scattering added to the modes' widths. The values by axis within one grain include tunnelling.", "Tunnelling isn't calculated again for the mean values without four-phonon scattering and with one isotope of each element, but is held at 0.55 W/(m K).", "By the fitted force constants, the lowest optical mode at Γ is 85 cm⁻¹, moving the atoms mostly along c, with 60% of its kinetic energy on As and 38% on O (29% on O3); and the lowest mode of the waves that double the cell, at the zone-boundary point q = (1, 0, 0), is 47 cm⁻¹, with 51% of its kinetic energy on As and 48% on O (32% on O3). A mode can be low because its atoms are heavy, so these shares needn't show which atom is held most loosely.", "At 300 K its phonons are strongly damped. Heat then also shifts their frequencies, which is left out, and can change the value by a third or more.", "A separate calculation of its harmonic spectrum, by frozen waves, found no imaginary mode at its own wavevectors.", "The remaining notes are on the crystal's structure and ground state.", "The crystal lies 27 meV per atom above another structure of this formula, a measured one (COD 1529820) in space group R-3."]}, "run_times": {"this_property": ["Drawing of randomly displaced supercells: 3 s on 4 vCPUs (AMD EPYC).", "r²SCAN single point, 57 runs: from 11 s (80 atoms, 4 k-points) to 2.9 min (100 atoms, 6 k-points) on 4 vCPUs, summing to 29 min.", "r²SCAN single point, 3 runs (100 atoms, 2×2×2 k-mesh): 3 s each on one H100 GPU, summing to 9 s.", "r²SCAN single point, 14 runs: from 6 s (60 atoms, 2×2×2 k-mesh) to 21 s (100 atoms, 2×2×2 k-mesh) on 16 vCPUs, summing to 2.3 min.", "r²SCAN DFPT permittivity and Born charges with their ground state (20 atoms, 40 k-points, further k-points of its own for the field's response): 50 s on 4 vCPUs (Intel Xeon 6975P-C).", "phono3py and our own script, phonon Boltzmann transport with three-phonon scattering and randomly sampled four-phonon processes, after a fit of force constants to given forces (20 atoms, 350 three-phonon q-points): 11 min on 16 vCPUs (AMD EPYC).", "Together these used 5.6 vCPU-hours and 9 s of an H100."]}}